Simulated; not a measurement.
{"formula": "RbYMnSe3", "space_group": "Cmcm", "property": "refractive index and optical absorption", "method": {"name": "r²SCAN+rVV10 by independent particles, moved to HSE06's gap, without excitons, local fields, phonons or spin–orbit coupling", "program": "dft", "known_error": "We have no test on magnets, and in our tests on 54 other crystals with direct gaps over 1.2 eV, it missed the refractive index measured below the gap by 3% on average."}, "notes": ["In a magnet one shift for all transitions is crude, and those within an ion's own shell, which colour many such crystals, are missing.", "The onsets share the error of HSE06's gap. In our tests on eight chalcogenides of divalent manganese, HSE06 missed the measured gap by 0.3 eV on average, and was about 1 eV too narrow in the one oxide.", "The remaining notes are on the crystal's structure and ground state.", "Without a U, the gap in r²SCAN+rVV10 of a compound with moments on an open d shell can be several times too narrow.", "r²SCAN+rVV10 can choose the wrong magnetic order, or give one to a crystal that really has none."], "structure": {"cell": {"a": 4.16, "b": 15, "c": 10.982}, "sites": [["Rb", "4c", 0, 0.2579, 0.25], ["Y", "4a", 0, 0, 0], ["Mn", "4c", 0, 0.5393, 0.25], ["Se", "4c", 0, 0.9408, 0.25], ["Se", "8f", 0, 0.3746, 0.5575]], "relaxed_in": "r²SCAN+rVV10", "starting_structure": "a calculated one from the Alexandria database"}, "values": {"refractive_index_at_long_wavelengths": 2.27, "electronic_permittivity": 5.15, "refractive_index_at_589_nm": 2.41, "refractive_index_at_589_nm_by_polarisation": {"along a": 2.46, "along b": 2.25, "along c": 2.51}, "birefringence_at_long_wavelengths": 0.181, "birefringence_at_589_nm": 0.258, "abbe_number": 11, "onset_of_direct_absorption_at_1_per_μm_eV": 3.18, "onset_above_band_gap_eV": 0.23, "onset_of_direct_absorption_at_10_per_μm_eV": 3.33, "direct_absorption_at_589_nm_per_μm": 0, "efficiency_of_an_ideal_solar_cell_0.5_μm_thick_by_direct_absorption_percent": 3.0}, "ground_state": {"method": "r²SCAN+rVV10", "program": "dft", "energy_above_hull_meV_per_atom": 0, "magnetic_order": "antiferromagnetic"}, "notes_on_the_results": {"notes": ["Every transition is moved up by 0.89 eV, which makes the least direct gap 3.02 eV, as in HSE06. The band gap in HSE06 is 2.95 eV, and without phonons nothing is absorbed between the two.", "The transition across r²SCAN+rVV10's least direct gap is forbidden or nearly so: its Kane energy 2|p|²/m is under 0.01 eV. The first transition at that point whose mean Kane energy is 1 eV or more lies 1.97 eV higher.", "Some polarisation reaches 1 per μm at 3.16 eV, and at 3.32 eV all of them do, a spread of 0.16 eV. By axis, it is first reached at 3.17 eV along a, 3.32 eV along b and 3.16 eV along c.", "Up to 10 eV, the mean ε₂, smoothed by 0.1 eV, has 5 peaks, of which the lowest in energy and the most prominent are 5.1 at 3.7 eV, 5.7 at 5.3 eV, 6.4 at 6.8 eV and 6.2 at 8.4 eV.", "Sunlight (AM1.5G) offers 2.2 mA/cm² above the band gap of 2.95 eV, of which a film 500 nm thick on a mirror, with no reflection at its front, absorbs 1.2 by direct transitions. With only the radiative loss of a perfect absorber with that gap, a film's efficiency would be 3.0%."]}, "run_times": {"this_property": ["HSE06 single point with band energies (24 atoms, 12 k-points, bands at 8 k-points, spin-polarised): 59 s on 32 vCPUs (AMD EPYC).", "r²SCAN+rVV10 single point with independent-particle optics (24 atoms, 60 k-points, 327 bands, k·p interpolation between the k-points, spin-polarised): 2.2 min on 16 vCPUs (AMD EPYC).", "r²SCAN+rVV10 single point with independent-particle optics (24 atoms, 60 k-points, 1 k-point for the optics, 84 empty bands, spin-polarised): 93 s on 16 vCPUs (Intel Xeon).", "Together these used 92 vCPU-minutes."]}}